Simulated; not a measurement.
{"formula": "SrTiO3", "space_group": "R-3c", "property": "point defect", "of": {"defect": "Co on Ti's site"}, "method": {"name": "r²SCAN supercell at one k-point, searched from several starting structures in PBEsol, relaxed in VASP, given its energies by single points in our DFT code, corrected for its size, and set against HSE06's band edges", "program": "VASP 6.6.1 for the supercells' structures, with our DFT code for their energies, our DFT code for the band edges and the permittivity, and pydefect 0.10.1 for the correction", "known_error": "Twenty-nine levels of Ti to Cu, nearly all in tetrahedral semiconductors, were 0.2 eV from measured ones on average, but both in gaps of over 3.5 eV were 0.8 too high; formation energies were 0.5 eV off for Schottky and Frenkel pairs, nearly all in halides, and a like calculation of neutral oxygen vacancies was 0.8 eV off. All those tests but the oxygen vacancies' had VASP's energies for the supercells, and not our DFT code's. The cells weren't relaxed again in our DFT code, which would usually change the energies only slightly. A capture's relaxation and emission peak are more sensitive to that."}, "notes": ["Charges from +3 to −3 were calculated, in a supercell of 60 atoms whose images lie 9.6 Å apart. There, at one mean-value k-point, away from Γ, VASP relaxed 32 defect structures with PBEsol, and then, with r²SCAN, the best at each charge that the defect held. A relaxation stops, often at its first step in the second functional, once it is predicted to gain under 4 meV more in the first or 8 meV in the second, and that gain is counted. One that runs out of steps may have up to 50 meV left. The size correction (after Kumagai and Oba) uses a static permittivity taken as over 200. In our DFT code's perturbation theory with r²SCAN a polar vibration is imaginary, at 92i cm⁻¹, so the crystal has no static permittivity of its own, and that vibration is taken as real and very soft.", "The remaining notes are on the crystal's structure and ground state.", "The gap in r²SCAN is typically 20 to 30% too narrow, by our tests."], "caution": "Some of these results are doubtful; see the notes after them.", "structure": {"cell": {"a": 5.526, "c": 13.518}, "sites": [["Sr", "6a", 0, 0, 0.25], ["Ti", "6b", 0, 0, 0], ["O", "18e", 0.4815, 0, 0.25]], "relaxed_in": "r²SCAN", "starting_structure": "a calculated one from the Open Quantum Materials Database"}, "values": {"host_band_gap_eV": 3.4, "stable_charges": [2, 1, 0, -1, -2, -3], "further_charges_may_be_stable": true, "transition_levels": [{"charges": "+2/+1", "above_valence_band_eV": 0.79, "below_conduction_band_eV": 2.62}, {"charges": "+1/0", "above_valence_band_eV": 1.03, "below_conduction_band_eV": 2.37}, {"charges": "0/-1", "above_valence_band_eV": 1.3, "below_conduction_band_eV": 2.1}, {"charges": "-1/-2", "above_valence_band_eV": 2.45, "below_conduction_band_eV": 0.96}, {"charges": "-2/-3", "above_valence_band_eV": 3.21, "below_conduction_band_eV": 0.19}], "formation_energy_with_fermi_level_at_valence_band_top_eV": {"+3": -0.98, "+2": -1.22, "+1": -0.43, "0": 0.6, "-1": 1.9, "-2": 4.34, "-3": 7.56}, "formation_energy_with_fermi_level_in_mid_gap_eV": 0.2, "growth_for_these_energies": {"favours_the_defect": "most", "chemical_potentials_from_elements_at_0_K_eV": {"Co": -1.89, "Ti": -8.86}, "in_equilibrium_with": ["O₂ gas at 1000 K and 1 bar", "solid Sr₄Ti₃O₁₀ from the Materials Project", "solid SrCo₃O₆ (structure by analogy)"]}, "unpaired_electrons": {"+2": 3, "+1": 2, "0": 1, "-1": 0, "-2": 3, "-3": 2}, "capture_of_a_carrier": {"charge_before": 0, "captures": "electron", "zero_phonon_line_eV": 2.1, "relaxation_energy_eV": 0.73, "mean_phonon_energy_meV": 74, "huang_rhys_factor": 9.8, "classical_barrier_to_nonradiative_capture_eV": 0.65, "emission_peak_if_radiative_eV": 1.38, "emission_width_at_300_K_eV": 0.58}}, "ground_state": {"method": "r²SCAN", "program": "our DFT code", "energy_above_hull_meV_per_atom": 0, "magnetic_order": "none"}, "notes_on_the_results": {"notes": ["By its imaginary polar vibration the perfect crystal would distort at 0 K, and these numbers are for the undistorted form.", "Aligned by the mean electrostatic potential, HSE06's valence-band top lies 0.70 eV below r²SCAN's, and its conduction-band bottom 0.40 eV above r²SCAN's, whose gap is 2.31 eV with the supercell's settings. Unless it is said below, a deep level stays put while those edges move, so its depth changes by that edge's shift.", "The formation energies and levels are from single points in our DFT code with r²SCAN, at the same k-point, on the structures that VASP relaxed: the perfect cell's and the defect's at charges of +3, +2, +1, 0, −1, −2 and −3. The elements' energies are our DFT code's too, as the chemical potentials are. The structures, the spins, the orbitals that decide which states count and the relaxation that follows a capture are VASP's. So are r²SCAN's own gap and band edges above.", "At a charge of −1, it has 6 O at 1.94 Å, where Ti had 6 O at 1.96 Å. At a charge of −2, with three unpaired electrons and 87% of the atoms' spin on one Co, it has 6 O at 2.01 to 2.08 Å, where Ti had 6 O at 1.96 Å. At a charge of 0, with one unpaired electron and 74% of the atoms' spin on one Co, it has 6 O at 1.88 to 1.93 Å, where Ti had 6 O at 1.96 Å. At a charge of +1, with two unpaired electrons and 61% of the atoms' spin on one Co, it has 6 O at 1.78 to 1.93 Å, where Ti had 6 O at 1.96 Å. At a charge of −3, with two unpaired electrons and 71% of the atoms' spin on one Co, it has 6 O at 2.04 Å, where Ti had 6 O at 1.96 Å.", "At a charge of +3 it or the atoms near it can rearrange, but the best such structure that was found misses being stable by 0.24 eV where it comes nearest: it has 6 O at 1.75 to 1.93 Å, where Ti had 6 O at 1.96 Å, and lies 0.3 Å off the site, and two O have formed a bond of 1.47 Å.", "At a charge of 0 the defect can capture an electron from the conduction-band bottom, which frees 2.10 eV. The atoms then move, by 1.3 amu^½ Å in mass-weighted distance, and give 0.73 eV to phonons, so the emission peaks at 1.38 eV. Of that relaxation, 0.38 eV is the correction for the cell's size, mostly for the ions' polarisation beyond it. The motion and its forces are only those within the cell. By the forces that set off that motion, the phonons' mean energy is 74 meV, and so the Huang–Rhys factor is 9.8. That makes the band 0.54 eV wide at half its height in the cold, and 0.58 eV at 300 K. The two states' parabolas cross 0.65 eV up, which is the classical barrier to capture without light. Any error in HSE06's gap passes into these energies. Stiff modes rule the phonons' mean energy, so the Huang–Rhys factor is a lower bound. This isn't the light of a transition within Co's own d or f shells, which wasn't calculated. In our tests in GaN, this method's emission peaks were 0.15 to 0.9 eV too low.", "Where Co has a partly filled d or f shell, its levels are less sure, since r²SCAN misplaces such a shell. At a charge of +3 a state with four unpaired electrons lay lowest in PBEsol, but had some of its charge in a band. So the one that was kept, with no unpaired electrons, may be an excited state, and that charge more stable than it seems. That near the conduction-band bottom, and at so high a charge, (−2/−3) may not lie in the gap at all, given the error of the correction for the cell's size.", "O₂ is taken as no richer than at 1000 K and 1 bar, and all else is at 0 K. With the Fermi level less than 0.61 eV above the valence-band top, or less than 1.51 eV below the conduction-band bottom, its energy is below zero, so it would form until it had pushed the Fermi level back.", "The level (−2/−3) lies inside r²SCAN's own conduction band, and would leave the gap if it moved with that edge to HSE06's. The charge +1 is stable by only 0.12 eV, which is within this method's error, so it may not be stable at all. Its structure at a charge of +2 isn't described here, and may differ by bonds that are broken or made. Only the nearest neighbours are listed, so longer bonds may be left out. In such a compound of Ti, HSE06's gap may be too wide as well as too narrow, and the levels' depths err with it. The edges' error also passes into the formation energies of charged states, and of those with a shallow or localised carrier."]}, "run_times": {"this_property": ["Our DFT code, r²SCAN single point, 10 runs: from 6 s (10 atoms, 4×4×4 k-mesh) to 88 s (60 atoms, 1 k-point, spin-polarised, charged cell) on 4 vCPUs, summing to 7.2 min.", "Our DFT code, HSE06 single point (10 atoms, 4×4×4 k-mesh): 10 s on 16 vCPUs (AMD EPYC).", "Our DFT code, r²SCAN single point with band energies (10 atoms, 243 k-points, bands at 4 k-points): 7 s on 4 vCPUs (AMD EPYC).", "Our DFT code, r²SCAN DFPT Γ-point phonons, permittivity and Born charges with their ground state (10 atoms, 5×5×5 k-mesh, further k-points of its own for the field's response): 19 s on 16 vCPUs (AMD EPYC).", "pydefect, finite-size charge corrections, 40 runs: 2 to 6 s each on 4 vCPUs, summing to 1.9 min.", "Its runs, timed or not, include those on the perfect crystal, and any on an element, but not those behind its hull of competing phases."]}}